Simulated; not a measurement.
{"formula": "Rb3CuCl4", "space_group": "Pmn2_1", "property": "electric field gradients and quadrupole couplings", "method": {"name": "r²SCAN+rVV10", "program": "dft", "known_error": "In our tests on 74 crystals, 83 quadrupole couplings of various elements lay typically 10% from the measured ones, and within 25% four times in five, though small ones can be far off."}, "notes": ["The gradients are for atoms at rest. Vzz is the tensor's principal value of largest size. A coupling is the size of eQVzz/h, for the isotope's tabulated quadrupole moment Q (Stone, IAEA, INDC(NDS)-0833, 2021). A site's number counts its element's sites in the structure's order.", "The remaining notes are on the crystal's structure and ground state.", "r²SCAN binds monovalent Cu in halides too weakly against divalent Cu and the metal, by 0.3 to 0.5 eV for each Cu atom in our tests against measurement. So it makes the real CuCl, CuBr and CuI unstable, and halides with less Cu too stable.", "r²SCAN+rVV10 puts Cu's and Ag's filled d levels too high, so such a compound's gap is typically 1 to 2 eV too narrow, and can close."], "caution": "Some of these results are doubtful; see the notes after them.", "values": {"sites": {"Rb1": {"Vzz_1e21_V_per_m2": 5.13, "asymmetry": 0.62, "isotope": "87Rb", "quadrupole_coupling_size_MHz": 16.6, "highest_NQR_line_MHz": 8.79}, "Rb2": {"Vzz_1e21_V_per_m2": -2.78, "asymmetry": 0.54, "isotope": "87Rb", "quadrupole_coupling_size_MHz": 8.97, "highest_NQR_line_MHz": 4.69}, "Cu": {"Vzz_1e21_V_per_m2": 12.5, "asymmetry": 0.06, "Vzz_axis": "at 84° to its shortest bond (to Cl)", "isotope": "63Cu", "quadrupole_coupling_size_MHz": 66.7, "highest_NQR_line_MHz": 33.4}, "Cl1": {"Vzz_1e21_V_per_m2": 8.26, "asymmetry": 0.08, "isotope": "35Cl", "quadrupole_coupling_size_MHz": 16.3, "highest_NQR_line_MHz": 8.16}, "Cl2": {"Vzz_1e21_V_per_m2": 0.76, "asymmetry": 0.9, "isotope": "35Cl", "quadrupole_coupling_size_MHz": 1.49, "highest_NQR_line_MHz": 0.843}, "Cl3": {"Vzz_1e21_V_per_m2": 7.82, "asymmetry": 0.17, "isotope": "35Cl", "quadrupole_coupling_size_MHz": 15.5, "highest_NQR_line_MHz": 7.76}}}, "structure": {"cell": {"a": 12.709, "b": 9.8, "c": 4.554}, "sites": [["Rb", "2a", 0, 0.1303, 0], ["Rb", "4b", 0.1647, 0.6713, 0.4419], ["Cu", "2a", 0, 0.3967, 0.5766], ["Cl", "2a", 0, 0.5521, 0.9387], ["Cl", "2a", 0, 0.9099, 0.4965], ["Cl", "4b", 0.1549, 0.3089, 0.4483]], "relaxed_in": "r²SCAN+rVV10", "starting_structure": "a calculated one from the Alexandria database"}, "ground_state": {"method": "r²SCAN+rVV10", "program": "dft", "energy_above_hull_meV_per_atom": 94, "magnetic_order": "none"}, "notes_on_the_results": {"notes": ["Among the atoms of Cu, Vzz lies along 2 different directions.", "By Löwdin's projections, Cu's d orbitals hold 9.88 electrons, and dxy + dx²−y² − (dxz + dyz)/2 − dz² is +0.01, with z along the axis of Vzz. These counts move charge from anions to cations, so they compare only between sites with like neighbours, and to about 0.03 electron. A positive imbalance makes Vzz more positive, but uneven p orbitals, which aren't counted, often outweigh it.", "Where the asymmetry is near 1, Vzz's sign and axis say little."]}, "run_times": {"this_property": ["r²SCAN+rVV10 single point with electric field gradients (16 atoms, 72 k-points): 23 s on 16 vCPUs (Intel Xeon).", "r²SCAN+rVV10 single point (16 atoms, 72 k-points): 62 s on 16 vCPUs (Intel Xeon).", "Together these used 23 vCPU-minutes."]}}